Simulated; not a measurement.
{"formula": "Dy4Ni2InGe4", "space_group": "C2/m", "property": "Bader charges", "method": {"name": "r²SCAN, with Bader's analysis of the density", "program": "our DFT code", "known_error": "In our tests on ten compounds of lanthanides with 4f in the core, our DFT code's charge on the lanthanide was 0.03 to 0.08 e higher than VASP's, and no other element's differed by more."}, "notes": ["Sites are numbered by element in the order of the structure's list, and are given only where an element's atoms differ by 0.05 e or more.", "A Bader charge is not an oxidation state: in a salt it's usually smaller, and in an alloy it also counts how the atoms share the space.", "Our own script averages the atoms' charges, and gives any maximum of the density on a bond between two like atoms of a non-metal or metalloid to those atoms.", "Electrons between the atoms, as in an electride, count as an atom's unless the density has a maximum there.", "The remaining notes are on the crystal's structure and ground state.", "Dy is calculated as trivalent, with its 4f electrons held in the core, so their moment and levels are left out. Its PAW file is pslibrary's, regenerated with an added f projector that was set by agreement with VASP."], "structure": {"cell": {"a": 15.429, "b": 4.217, "c": 7.008, "beta": 108.72}, "sites": [["Dy", "4i", 0.3445, 0, 0.0616], ["Dy", "4i", 0.4069, 0, 0.6077], ["Ni", "4i", 0.2155, 0, 0.6495], ["In", "2a", 0, 0, 0], ["Ge", "4i", 0.0645, 0, 0.6624], ["Ge", "4i", 0.2057, 0, 0.2773]], "relaxed_in": "r²SCAN", "starting_structure": "a measured one from the Crystallography Open Database"}, "values": {"mean_charges_e": {"Dy": 1.49, "Ni": -0.57, "In": -0.52, "Ge": -1.08}, "charges_of_unlike_sites_e": {"Ge1": -1.12, "Ge2": -1.04}, "mean_basin_volumes_Å3": {"Dy": 17.1, "Ni": 15.4, "In": 27.4, "Ge": 22.4}}, "ground_state": {"method": "r²SCAN", "program": "our DFT code", "energy_above_hull_meV_per_atom": 0, "magnetic_order_without_4f_moments": "none"}, "run_times": {"this_property": ["Our DFT code, r²SCAN single point with Bader charges (11 atoms, 432 k-points): 20 s on 16 vCPUs (AMD EPYC)."]}}